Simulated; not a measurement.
{"material": "P4/nmm TaMoN(001) on Fm-3m TaC(100)", "family": "joints between two conductors", "design": {"substrate": "TaC", "film": "TaMoN", "fit": 1}, "method": "One abrupt interface between two stoichiometric slabs in vacuum, at 0 K, with the film strained to the substrate. Indices are on the axes of each space group's standard setting. Each crystal was relaxed beforehand in r²SCAN+rVV10 in VASP. The learned potential PET-MAD ranked its faces and endings, and with D3 chose the arrangement, and but for magnetic metals and some other magnets set the film's thinning and inner displacements and each slab's far face, which DFT holds as they are. r²SCAN+rVV10 in our DFT code (PAW, 480 eV, dipole correction) relaxed up to 6 Å on each side of the interface, and the same atoms of each slab alone, for up to three pairs of endings. The values are those of the pair with the highest work of separation less the cost of its two cuts, which is the potential's less what the bare slabs gain in DFT.", "check_against_measurements": {"summary": "The works were compared with published values for 30 pairs. The 6 pairs of solid elements, whose values rest on estimated surface energies, were 0.27 J/m² off (root mean square), but the 24 of a metal on a carbide, nitride or boride, mostly measured as liquid drops and then raised by 28% (the median by which the solid metals' calculated surface energies exceed their liquids' measured surface tensions), were 1.3 J/m² too high on average, and their differences hardly beat predicting none (1.15 against 1.26 J/m²). The work functions of 41 faces, nearly all of elements, were 0.31 eV off, and 0.11 eV too low on average. Works between other compounds, and the distance, are unchecked. About a fifth of the library was added after this comparison: most of its magnets, ordered alloys and semimetals, every crystal of over 24 atoms, and those with Pr, Nd or a noble gas.", "properties": {"work of separation": {"bar": "missed, with an error in a change of 1.18 J/m², against a bar of 0.45 and 1.44 for predicting no change", "least_change_taken_as_resolved": "1.45 J/m²"}, "contact potential": {"bar": "missed, with an error in a change of 0.41 eV, against a bar of 0.30 and 0.82 for predicting no change", "least_change_taken_as_resolved": "0.45 eV"}}}, "warnings": ["Nothing tests how far the two crystals would react in time, or whether this interface could be grown. Other faces, endings or oxygen contents can give very different values."], "substrate": {"formula": "TaC", "space_group": "Fm-3m", "lattice_lengths_A": [4.455, 4.455, 4.455], "face": "(100)", "cells_in_the_ending": 1, "outer_planes_before_relaxing": "TaC, TaC at 2.2 Å", "on_the_relaxed_bare_face": "each element's outermost atom lies at a depth of 0.0 Å for C and 0.2 Å for Ta", "bare_work_function_eV": 3.63}, "film": {"formula": "TaMoN", "space_group": "P4/nmm", "lattice_lengths_A": [3.072, 3.072, 7.81], "face": "(001)", "cells_in_the_ending": 1, "outer_planes_before_relaxing": "N, Ta at 0.3 Å, Mo at 2.2 Å", "on_the_relaxed_bare_face": "each element's outermost atom lies at a depth of 0.0 Å for N, 0.4 Å for Ta and 2.2 Å for Mo", "note": "The lattice lengths are the unstrained crystal's, and the bare levels the strained film's.", "bare_work_function_eV": 2.85}, "fit": "1 cell of TaMoN(001) on 1 of TaC(100), with [010] along [011], in 9.9 Å² and 24 atoms; the film is strained by +2.6% and +2.6% in the plane and −1.4% along its normal", "values": {"work_of_separation_J_per_m2": 3.81, "shortest_distance_across_A": 2.2, "contact_potential_eV": -0.78}, "standard_errors": {}, "definitions": {"work_of_separation_J_per_m2": "The energy to part the interface into two relaxed slabs, with the film still strained.", "shortest_distance_across_A": "The shortest distance between an atom of the substrate and one of the film.", "contact_potential_eV": "The film's work function less the substrate's, on the bare faces that join."}, "search": ["the learned potential PET-MAD, with D3's dispersion, relaxed 32 placings, and has a work of separation of 3.69 J/m² for this one", "TaC ends, before relaxing and in one cell of its face, in TaC, TaC at 2.2 Å", "TaMoN ends, before relaxing and in one cell of its face, in N, Ta at 0.3 Å, Mo at 2.2 Å"], "other_endings": [], "bonding": "shortest distance across 2.20 Å (N–Ta, the film's atom first); contacts within 1.17 times their covalent radii and 0.7 Å of both atoms' shortest: N–Ta 10.1 per nm² at 2.20 Å, Ta–C 10.1 per nm² at 2.27 Å", "structure": {"cell_A": [[3.15, 0.0, 0.0], [0.0, 3.15, 0.0], [0.0, 0.0, 40.32]], "symbols": "Ta C Ta C Ta C Ta C Ta C Ta C N Ta Mo Mo Ta N N Ta Mo Mo Ta N", "substrate_atoms": 12, "positions_from_the_learned_potential_A": [[1.58, 1.58, 7.04], [0.0, 0.0, 6.82], [0.0, 3.15, 9.18], [1.58, 1.58, 9.1], [1.58, 1.58, 11.35], [3.15, -0.0, 11.35], [0.0, 0.0, 13.57], [1.58, 1.58, 13.57], [1.58, 1.57, 15.83], [3.15, 3.15, 15.76], [0.0, 3.15, 17.91], [1.58, 1.57, 18.09], [1.58, 1.57, 33.5], [0.0, 3.14, 33.14], [1.58, 1.57, 31.34], [3.15, 3.14, 29.89], [1.58, 1.57, 28.07], [0.01, 3.15, 27.73], [1.58, 1.57, 25.85], [0.01, 3.15, 25.51], [1.57, 1.57, 23.7], [3.15, 3.15, 22.24], [1.58, 1.57, 20.35], [0.0, 3.14, 20.14]], "relaxed_positions_A": [[1.58, 1.58, 7.04], [0.0, 0.0, 6.82], [0.0, 3.15, 9.18], [1.58, 1.58, 9.1], [1.58, 1.58, 11.35], [3.15, 0.0, 11.35], [0.0, -0.0, 13.61], [1.58, 1.57, 13.55], [1.58, 1.57, 15.77], [3.15, 3.15, 15.79], [0.0, 3.15, 17.94], [1.58, 1.57, 18.07], [1.57, 1.57, 33.5], [-0.0, 3.14, 33.14], [1.57, 1.57, 31.34], [3.14, 3.14, 29.89], [1.58, 1.57, 28.07], [0.0, 3.15, 27.73], [1.58, 1.57, 25.85], [0.0, 3.15, 25.51], [1.58, 1.57, 23.69], [3.15, 3.15, 22.24], [1.58, 1.57, 20.34], [0.0, 3.15, 20.14]], "largest_force_eV_per_A": 0.079}, "run_times": ["structure search with the learned potential PET-MAD and D3 (24 atoms): 70 s on 16 vCPUs (Intel Xeon).", "r²SCAN+rVV10 relaxation of a slab in our DFT code, 3 runs (12 to 24 atoms): 12 to 98 s each on 16 vCPUs (AMD EPYC, Intel Xeon).", "r²SCAN+rVV10 single point of a slab in our DFT code, 3 runs (12 to 24 atoms): 7 to 30 s each on 16 vCPUs (AMD EPYC, Intel Xeon)."]}